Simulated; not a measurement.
{"formula": "LiEuGaF6", "space_group": "P-31c", "property": "effective masses", "method": {"name": "r²SCAN without spin–orbit coupling or phonons, as the bare bands' conductivity masses, averaged over each edge's carriers at 300 K", "program": "The DFT code and BoltzTraP2 26.3.1", "known_error": "We have no test on magnets or on bands as narrow as its holes', whose masses depend strongly on the functional, and whose real carriers often hop as small polarons."}, "notes": ["A carrier's mass is the harmonic mean over directions.", "The distance to the next band is the least at one k-point, among the states within 0.1 eV of the edge.", "A density-of-states mass is that of one band with both spins which would hold as many carriers.", "Spin–orbit coupling on its heavy atoms can change the masses markedly.", "The moments are held in their order, which a real crystal may have lost at 300 K. Another order, even of nearly the same energy, can halve or double a heavy mass.", "Values are capped at 50 mₑ. A heavier mass is only rough, and the interpolation's noise can make it far too light.", "r²SCAN puts europium's filled 4f states too high, so the holes here may be theirs where a real crystal's aren't.", "The remaining notes are on the crystal's structure and ground state.", "r²SCAN can make the volume of a compound of divalent Eu 5% too small.", "Going by its formulas, the lowest mixture of competing phases holds more trivalent Eu than the crystal does. r²SCAN binds that ion too weakly, and so puts the crystal too low against that mixture, by up to about 30 meV per atom.", "r²SCAN puts europium's filled 4f states too high, so the real gap may be much wider than r²SCAN's.", "r²SCAN can choose the wrong magnetic order, or give one to a crystal that really has none."], "caution": "Some of these results are doubtful; see the notes after them.", "structure": {"cell": {"a": 5.144, "c": 10.447}, "sites": [["Li", "2c", "1/3", "2/3", 0.25], ["Eu", "2b", 0, 0, 0], ["Ga", "2d", "2/3", "1/3", 0.25], ["F", "12i", 0.0175, 0.3796, 0.6466]], "relaxed_in": "r²SCAN", "starting_structure": "a guess, made by putting other elements into another crystal's structure, and relaxing or resizing it with learned potentials"}, "values": {"electron_mass_mₑ": 0.56, "electron_masses_by_direction_mₑ": {"in the ab plane": 0.56, "along c": 0.54}, "electron_density_of_states_mass_mₑ": 0.34, "effective_density_of_conduction_states_at_300_K_per_cm3": 5.1e+18, "conduction_bottom_at": "Γ", "distance_to_the_next_conduction_band_of_its_spin_eV": 1.23, "distance_to_the_conduction_bottom_of_the_other_spin_eV": 0.22, "hole_mass_mₑ": "over 50", "hole_masses_by_direction_mₑ": {"in the ab plane": "over 50", "along c": "over 50"}, "hole_density_of_states_mass_mₑ": "over 50", "valence_top_at": "M", "distance_to_the_next_valence_band_of_its_spin_eV": 0.0, "distance_to_the_valence_top_of_the_other_spin_eV": "over 3"}, "ground_state": {"method": "r²SCAN", "program": "dft", "energy_above_hull_meV_per_atom": 45, "magnetic_order": "ferromagnetic", "kind_of_order_is_decided_in_this_method": false}, "notes_on_the_results": {"notes": ["The valence band comes within 0.02 eV of its top at Γ too.", "Holes, whose edge lies at M: 1800 mₑ in the ab plane and 620 along c, with a harmonic mean of 1100. Their band comes within 0.02 eV of that edge at Γ, where the gap counts as direct. Their density-of-states mass, that of one band with both spins which would hold as many carriers as all their valleys do, is 76 mₑ. Two bands of one spin meet at the edge, to within 5 meV. The other spin's edge lies about 7.08 eV lower.", "The gap of these bands, 0.20 eV, is well under HSE06's, 2.60, so their edges may be other states than the real ones, or have other shapes.", "The interpolation failed our checks on a uniform k-mesh of 256 points, so these masses are from one of 726, with any finer points near the band edges.", "A check of the slopes at some points suggests that the interpolation makes the holes about 11% too heavy.", "The remaining notes are on the crystal's structure and ground state.", "The magnetic order is undecided, since the lowest states are too close to rank with confidence.", "The gap depends on the order: in r²SCAN and on the same k-points, another state, with opposed spins and no net moment, has a gap that is 0.10 eV wider."]}, "run_times": {"this_property": ["r²SCAN single point with band energies, 11 runs (18 atoms, 196 k-points, spin-polarised): from 9 s (bands at 1 k-point) to 61 s (bands at 320 k-points) on 16 vCPUs (Intel Xeon), summing to 5.8 min.", "BoltzTraP2, band interpolation and Boltzmann transport, 2 runs (18 atoms, 16 bands): 8 s (114 irreducible k-points) and 12 s (243 irreducible k-points) on 4 vCPUs (AMD EPYC).", "Together these used 93 vCPU-minutes."]}}